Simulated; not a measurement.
{"step": "Ti(CH3)Cl* → TiCl* + CH3*", "face": "Ti₅Si₃(0001)", "about": "Part of a network of reactions for the thermal atomic layer deposition of Ti5Si3 on itself. The slab was cut from the crystal at rev-vdW-DF2's lattice (a = 7.444, c = 5.105 Å), and is 7.7 Å thick, with its lowest 53% of atoms held and Si and Ti outermost. In rev-vdW-DF2 it had the lowest surface energy of 13 endings of 3 low-index faces that aren't polar, each in its smallest cell, at chemical potentials midway between those of the film's equilibria with its two neighbouring solids. It's a magnet in rev-vdW-DF2, with up to 0.3 μB on an atom, and the learned potentials that proposed its structures take no spin. In rev-vdW-DF2's tests of this slab with Cl, CO and an adatom, a finer k-mesh than the energies' moved an energy of adsorption by up to 0.005 eV (0.2%), and more held layers by 0.08 eV (3.8%), where the percentages are of those energies' mean size. The moments lie in the slab's held underside, and the calculated crystal has none. They vary by a few μB a cell with the method and the k-mesh, at little cost in energy. r²SCAN+rVV10 would make the clean slab a stronger magnet, and 10 meV an atom lower than without spin, but that state isn't used.", "method": "Plane-wave PAW DFT in our DFT code. rev-vdW-DF2 made the structures and vibrations, from starts that learned potentials proposed, and r²SCAN+rVV10, optB88-vdW and RPBE are single points on those structures. optB88-vdW is close kin to rev-vdW-DF2, so their agreement shows little, and RPBE has no dispersion, so it binds large fragments too weakly. A star marks what is adsorbed. Each fragment is alone in its cell on a clean face, where a film that grows is crowded and rough. Energies are electronic, with no zero-point energy unless they say so. The slab is Ti54Si36, with its lowest 48 atoms held, in a cell of 1.44 nm² by 25 Å, with a dipole correction. Its k-mesh is 2×2 shifted for structures and 3×3 shifted for energies, which are extrapolated from a Gaussian smearing of 0.2 eV. Each energy had a search for lower electronic states. rev-vdW-DF2's also tested for a magnet, and the other methods have spin only where it found one. Wavenumbers are with the slab held still, so by the reduced mass the stretch of a bond to one of its atoms is too low, by up to about half where that atom is much the lighter. Reactants and products are each at their lowest found, and apart, from runs that aren't among those timed here. Atoms count as bonded within 1.22 times the sum of their covalent radii plus 0.1 Å, and hollows of different stacking aren't told apart.", "search": "The learned potential PET-MAD began 18 scans and 40 guesses with the bonds half made, and refined the lowest, which it also tried at 24 other places. Another learned potential climbed from 32 copies of the lowest tops. DFT tried 2 of the lowest paths, and a lower one may exist. Moves between sites and conformers are taken to be faster than the step. One calculator jumped between all these structures, which is the likely cause of any warning on its trajectory's energy.", "known_errors": ["Against 15 barriers of small molecules on Ru, Rh, Ir and NiAl, derived from measurements (three are those of functionals that match molecular beams, one of them RPBE), the mean absolute error was 0.41 eV (46% of the mean size) in rev-vdW-DF2, 0.50 (55%) in r²SCAN+rVV10, 0.35 (39%) in optB88-vdW and 0.16 (18%) in RPBE. On average rev-vdW-DF2 put the 7 from the gas 0.56 eV (77%) too low, the 5 splittings on the surface 0.29 eV (31%) too low and the 3 recombinations 0.28 eV (22%) too high. In rev-vdW-DF2, 29 differences between them of over 0.2 eV (0.87 on average) were 58% off, and 86% had the right sign. So rev-vdW-DF2 missed our pass mark (0.2 eV and 25%, with differences under 50% off and 85% right in sign). RPBE met it. Trends between faces are barely tested. No measured case had a halogen, a precursor or a large ligand, or was on Mo or a silicide.", "In all 26 whole reactions that were checked against tabulated enthalpies (of metal halides, carbonyls and RuO₄), all four methods put the way from the gaseous precursor to the film too far uphill, by a mean 1.6 to 1.9 eV a molecule (47% to 57% of the mean size). Their spread doesn't show this error, and how it's shared among the steps is unknown.", "A random 162 steps were searched again on PET-MAD alone, about three times as hard and from another seed. In rev-vdW-DF2 its top was over 0.1 eV lower (about 14% of a typical barrier) in 24, and that much higher in 11. Only 10 of the lower ones were converged saddles that lead to the products, and those were at most 0.5 eV lower.", "As a test of the program alone, VASP made r²SCAN+rVV10 single points on the same structures for 1099 steps of smaller fragments without spin. Its barriers differed from our DFT code's by a mean 0.004 eV (0.6% of their mean size), and by at most 0.03."], "outcome": "The top is a saddle that was converged on DFT's forces, with a negative curvature along its mode. DFT relaxations from its two sides gave the structures before and after it. Those could stop at 0.05 eV/Å, so either may be a shelf and no true minimum.", "top_above_the_reactants_eV": {"rev-vdW-DF2": 0.6, "r²SCAN+rVV10": 0.68, "optB88-vdW": 0.59, "RPBE": 0.64, "range": "0.09 eV, 14% of their mean size (0.09 eV without RPBE)"}, "reaction_energy_eV": {"rev-vdW-DF2": -0.59, "r²SCAN+rVV10": -0.57, "optB88-vdW": -0.55, "RPBE": -0.45, "range": "0.14 eV, 26% of their mean size (0.04 eV without RPBE)", "signs": "agree"}, "rates": {"about": "By transition-state theory, at kT/h over the highest in free energy of the top and the two sides, with no tunnelling, diffusion or count of equivalent paths. Where two fragments meet, a constant is per site, and is to be multiplied by both coverages. The adsorbate's atoms vibrate harmonically on a rigid slab, with imaginary modes and those under 50 cm⁻¹ raised to that, which understates the entropy of what is loosely bound.", "°C": [200, 300, 400], "forward": {"rev-vdW-DF2_zero_point_change_to_the_top_eV": -0.03, "rev-vdW-DF2_prefactor_over_the_top_at_300_°C_per_s": "3.4e+12", "log10_rate_constant_per_s": {"rev-vdW-DF2": [6.4, 7.5, 8.2], "r²SCAN+rVV10": [5.5, 6.7, 7.6], "optB88-vdW": [6.5, 7.5, 8.3], "RPBE": [6.0, 7.1, 8.0], "range": [1.0, 0.8, 0.7], "range_without_RPBE": [1.0, 0.8, 0.7]}}, "backward": {"rev-vdW-DF2_zero_point_change_to_the_top_eV": -0.04, "rev-vdW-DF2_prefactor_over_the_top_at_300_°C_per_s": "1.9e+13", "log10_rate_constant_per_s": {"rev-vdW-DF2": [1.0, 3.2, 4.7], "r²SCAN+rVV10": [0.3, 2.6, 4.3], "optB88-vdW": [1.5, 3.6, 5.1], "RPBE": [2.1, 4.1, 5.5], "range": [1.8, 1.5, 1.2], "range_without_RPBE": [1.2, 1.0, 0.8]}}}, "in_rev-vdW-DF2": {"apart": {"Ti(CH3)Cl*": "Ti to 3 Si and 3 Ti; C to 1 Ti; Cl to 1 Ti", "TiCl*": "Ti to 3 Si and 4 Ti; Cl to 1 Ti", "CH3*": "C to 3 Ti"}, "along_the_path": {"before": {"eV_against_the_top_on_the_structures_mesh": -0.6, "parting_Ti1–C2_Å": 2.18, "bonded": "Ti to 3 Si and 3 Ti; C to 1 Ti; Cl to 1 Ti"}, "top": {"eV_against_the_top_on_the_structures_mesh": 0.0, "parting_Ti1–C2_Å": 2.73, "bonded": "Ti to 3 Si and 4 Ti; C to 1 Ti; Cl to 1 Ti"}, "after": {"eV_against_the_top_on_the_structures_mesh": -1.17, "parting_Ti1–C2_Å": 4.33, "bonded": "Ti to 3 Si and 4 Ti; C to 3 Ti; H to 1 Ti; Cl to 1 Ti"}}, "at_the_top": {"bonds_to_the_slab_Å": {"Ti1–Ti(s)": [2.54, 2.96, 3.03, 3.38], "Ti1–Si(s)": [2.58, 2.65, 2.73], "C2–Ti(s)": [2.29], "Cl6–Ti(s)": [2.46]}, "own_bonds_Å": {"C2–H3": 1.12, "C2–H4": 1.12, "C2–H5": 1.11, "Ti1–Cl6": 2.45}, "bader_charge_e": -0.17, "bader_charges_e": {"Ti1": 1.12, "C2": -0.52, "H3": -0.05, "H4": -0.05, "H5": 0.02, "Cl6": -0.69}, "work_function_eV": {"clean": 4.54, "with_it": 4.38}, "d_band_centre_of_the_bonded_atoms_when_clean_eV": 1.02, "moment_of_the_cell_μB": {"clean": 2.07, "with_it": 2.76}, "largest_move_of_a_slab_atom_Å": 0.39, "wavenumbers_cm-1": "96i 85 117 129 151 179 218 291 293 323 460 544 1213 1339 1350 2736 2739 2918", "structure_Å": "Ti1 0.00 0.00 1.23; C2 2.66 -0.10 1.82; H3 1.81 -0.45 2.46; H4 3.38 -0.94 2.01; H5 3.10 0.76 2.36; Cl6 -0.42 -2.09 2.45; Ti(s) -0.21 0.23 -1.29; Ti(s) -2.32 2.01 -0.19; Ti(s) 2.49 1.04 -0.15; Ti(s) -0.71 -2.63 0.07; Si(s) -2.33 -0.64 -0.03; Si(s) 0.18 2.42 0.15; Si(s) 1.51 -1.36 -0.37"}}, "doubts": ["Some of these results are doubtful; see the notes after them."], "notes_on_the_results": {"doubts": ["Ti(CH3)Cl* has no spin in r²SCAN+rVV10, which would make the slab a stronger magnet. Its energy includes rev-vdW-DF2's change with spin less the clean slab's, of -0.04 eV.", "Ti(CH3)Cl* had the program's warning on its electronic state: unconfirmed state.", "TiCl* has no spin in r²SCAN+rVV10, which would make the slab a stronger magnet. Its energy includes rev-vdW-DF2's change with spin less the clean slab's, of -0.07 eV.", "CH3* has no spin in r²SCAN+rVV10, which would make the slab a stronger magnet. Its energy includes rev-vdW-DF2's change with spin less the clean slab's, of -0.03 eV.", "CH3* had the program's warning on its electronic state: unconfirmed state.", "The top has no spin in r²SCAN+rVV10, which would make the slab a stronger magnet. Its energy includes rev-vdW-DF2's change with spin less the clean slab's, of -0.06 eV."]}, "run_times": ["a search for a fragment's poses with the learned potential PET-MAD (96 atoms): 611 s on 16 vCPUs (AMD EPYC).", "a search for a step's saddles with the learned potential PET-MAD (96 atoms): 2,014 s on 16 vCPUs (AMD EPYC).", "rev-vdW-DF2 search for a saddle and its ends in our DFT code, with the learned potential PET-MAD choosing the steps, 2 runs (96 atoms): 1,692 to 3,228 s each on 16 vCPUs (AMD EPYC).", "rev-vdW-DF2 relaxation of a slab in our DFT code (90 atoms): 360 s on 16 vCPUs (AMD EPYC).", "rev-vdW-DF2 single point on a slab in our DFT code, with a search for lower electronic states, 5 runs (90 to 96 atoms): 38 to 9,352 s each on 16 vCPUs (AMD EPYC, Intel Xeon).", "r²SCAN+rVV10 single point on a slab in our DFT code, with a search for lower electronic states, 2 runs (90 to 96 atoms): 211 to 334 s each on 16 vCPUs (AMD EPYC, Intel Xeon).", "optB88-vdW single point on a slab in our DFT code, with a search for lower electronic states, 2 runs (90 to 96 atoms): 889 to 2,111 s each on 16 vCPUs (AMD EPYC, Intel Xeon).", "RPBE single point on a slab in our DFT code, with a search for lower electronic states, 2 runs (90 to 96 atoms): 624 to 1,175 s each on 16 vCPUs (AMD EPYC).", "searches for saddles and their ends with a learned potential, and not DFT (96 atoms): 53 s on one shared H100.", "rev-vdW-DF2 force constants of an adsorbate by finite differences in our DFT code (96 atoms): 1,535 s on 16 vCPUs (AMD EPYC)."]}